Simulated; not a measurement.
{"formula": "EuHgSn", "space_group": "P6_3mc", "property": "magnetic ordering temperature, exchange couplings and magnons", "method": {"name": "r²SCAN+U (U = 5.4 eV on Eu) linear response, with a classical Monte Carlo", "program": "The DFT code and UppASD 6.0.2"}, "notes": ["These values belong to the calculated collinear order, which may well not be the real one, and another order would have others.", "The spins are turned slightly, with all the electrons free to relax, and the energy is mapped on E = −Σ J e·e over pairs of unit vectors, so a positive J favours parallel spins.", "The model leaves out anisotropy, which can hold a collinear order against a small gain.", "The Curie–Weiss temperature is much rougher than an ordering temperature, and can have the wrong sign where couplings compete.", "A coupling's neighbours are the number of such pairs that an atom of its first site has, on average.", "The values leave out spin–orbit coupling.", "The remaining notes are on the crystal's structure and ground state.", "r²SCAN puts Eu's filled 4f levels too high, which narrows the gap of a compound of divalent Eu or closes it, and its volume can be 5% too small.", "r²SCAN can choose the wrong magnetic order in a metal."], "caution": "Some of these results are doubtful; see the notes after them.", "structure": {"cell": {"a": 4.919, "c": 7.916}, "sites": [["Eu", "2a", 0, 0, 0], ["Hg", "2b", "1/3", "2/3", 0.1946], ["Sn", "2b", "1/3", "2/3", 0.7841]], "relaxed_in": "r²SCAN", "starting_structure": "a calculated one from the Materials Project"}, "values": {"curie_temperature_K": null, "mean_field_temperature_K": null, "curie_weiss_temperature_K": -12, "model_keeps_the_order": false, "magnon_bandwidth_meV": null, "mean_spins_with_what_they_induce_μB": {"Eu": 7.03}, "chief_couplings": [{"pair": "Eu–Eu", "distance_Å": 3.96, "neighbours": 2, "J_meV": 1.77}, {"pair": "Eu–Eu", "distance_Å": 4.92, "neighbours": 6, "J_meV": -0.21}, {"pair": "Eu–Eu", "distance_Å": 6.31, "neighbours": 12, "J_meV": 0.16}, {"pair": "Eu–Eu", "distance_Å": 7.92, "neighbours": 2, "J_meV": 0.2}, {"pair": "Eu–Eu", "distance_Å": 8.52, "neighbours": 6, "J_meV": -0.11}, {"pair": "Eu–Eu", "distance_Å": 9.32, "neighbours": 12, "J_meV": -0.13}, {"pair": "Eu–Eu", "distance_Å": 9.4, "neighbours": 6, "J_meV": -0.46}, {"pair": "Eu–Eu", "distance_Å": 9.4, "neighbours": 6, "J_meV": 0.05}]}, "ground_state": {"method": "r²SCAN", "program": "dft", "energy_above_hull_meV_per_atom": 0, "magnetic_order": "ferromagnetic", "kind_of_order_is_decided_in_this_method": false}, "notes_on_the_results": {"notes": ["Europium's couplings are weak, so they can be sensitive to the PAW data, to the U, and to the orbitals on which that acts, which here are orthogonalised pseudo-atomic ones.", "In this calculation it is a metal.", "All of one atom's couplings add up to: Eu −3.18 meV. The model fades them out between 12 and 24 Å, and each sum is of the faded ones, though the chief couplings are given whole. Couplings that aren't listed change these sums markedly.", "Cooled in UppASD, the model ends in a spiral with a period of about 13 Å, 4.8 meV per spin below this order. In that state the Eu–Eu pairs at 6.31 Å that are parallel in this order have a mean cosine of 0.00, and the Eu–Eu pairs at 9.40 Å that are parallel in this order have a mean cosine of −0.44.", "In a classical Monte Carlo (UppASD) the cooled state orders at 16 K, against 25 K in mean field. Since that state isn't the collinear order that was calculated, neither of its temperatures is given as a value. Couplings from small turns may not hold so far from the calculated order, so they suggest only that turning some spins would lower it.", "The response is on a k-mesh of 700 points, with a smearing of 0.1 eV.", "A metal's distant couplings converge slowly. In our test on 142 metals of up to 16 atoms, by the force theorem, a k-mesh 1.5 times as fine, with the couplings faded out by 36 Å, changed the mean-field temperature by a median 1%. It changed those stiffnesses and magnon speeds that we would give as values by a median 3%, and one in ten by over 14%, and it reversed the order's stability against small turns in 9 of the metals.", "The remaining notes are on the crystal's structure and ground state.", "Learned potentials relaxed some other structures of this formula and put them higher, and DFT didn't calculate them, so one may still be lower.", "The magnetic order is undecided, since the lowest states are too close to rank with confidence."]}, "run_times": {"this_property": ["r²SCAN+U single point (6 atoms, 144 k-points, spin-polarised, light settings): 14 s on 4 vCPUs (AMD EPYC).", "r²SCAN+U single point with exchange couplings (6 atoms, 700 k-points, spin-polarised): 6.8 min on 60 vCPUs (Intel Xeon).", "UppASD, classical Heisenberg Monte Carlo temperature scan with the model's ground state (2 spins and 720 couplings per cell, supercells of some thousands of spins): 6.0 min on 2 vCPUs (AMD EPYC).", "Together these used 7.0 vCPU-hours."]}}